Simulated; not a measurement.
{"formula": "Ca5Sn3F", "space_group": "I4/mcm", "property": "electric field gradients and quadrupole couplings", "method": {"name": "r²SCAN", "program": "dft", "known_error": "In our tests on 74 crystals, none a known magnet or with a U, 83 quadrupole couplings lay typically 10% from the measured ones, but small ones can be far off, and in four salts with nearly degenerate d orbitals Fe's Mössbauer splittings were mostly 1.6 to 3 times too large."}, "notes": ["The gradients are for atoms at rest. Vzz is the tensor's principal value of largest size. A coupling is the size of eQVzz/h, for the isotope's tabulated quadrupole moment Q (Stone, IAEA, INDC(NDS)-0833, 2021). A site's number counts its element's sites in the structure's order.", "Spin–orbit coupling is left out, which can move the gradients at and beside Sn. In our tests it moved some heavy elements' by next to nothing, and Bi's in Bi₂Se₃ by over half.", "The gradients are those of the magnetic state, whose order, uneven filling of the orbitals or slight distortion can give a site a gradient or an asymmetry that the structure's symmetry forbids. Where it makes a site's atoms differ, the largest is given. An NQR line leaves out the hyperfine field of that order, which would split it."], "caution": "Some of these results are doubtful; see the notes after them.", "structure": {"cell": {"a": 8.153, "c": 15.006}, "sites": [["Ca", "4c", 0, 0, 0], ["Ca", "16l", 0.1597, 0.6597, 0.1523], ["Sn", "4a", 0, 0, 0.25], ["Sn", "8h", 0.3734, 0.8734, 0], ["F", "4b", 0, 0.5, 0.25]], "relaxed_in": "r²SCAN", "starting_structure": "a guess, made by putting other elements into another crystal's structure, and relaxing or resizing it with learned potentials"}, "values": {"sites": {"Ca1": {"Vzz_1e21_V_per_m2": 2.92, "asymmetry": 0.0, "Vzz_axis": "along c", "isotope": "43Ca", "quadrupole_coupling_size_MHz": 2.88, "highest_NQR_line_MHz": 0.617}, "Ca2": {"Vzz_1e21_V_per_m2": 0.49, "asymmetry": 0.17, "Vzz_axis": "at 74° to its shortest bond (to F)", "isotope": "43Ca", "quadrupole_coupling_size_MHz": 0.479, "highest_NQR_line_MHz": 0.102}, "Sn1": {"Vzz_1e21_V_per_m2": 10.7, "asymmetry": 0.0}, "Sn2": {"Vzz_1e21_V_per_m2": 16.5, "asymmetry": 0.01}, "F": {"Vzz_1e21_V_per_m2": 0.6, "asymmetry": 0.0}}}, "ground_state": {"method": "r²SCAN", "program": "dft", "energy_above_hull_meV_per_atom": 0, "magnetic_order": "ferromagnetic", "kind_of_order_is_decided_in_this_method": false}, "notes_on_the_results": {"notes": ["At Sn1, Sn2 and F, a coarser mesh of k-points may change the gradient by up to a quarter, or by 0.04 × 10²¹ V/m² where it is small.", "The remaining notes are on the crystal's structure and ground state.", "The magnetic order is undecided, since the lowest states are too close to rank with confidence. DFT often gives a metal weak moments that the real one lacks, so this one's may not be real."]}, "run_times": {"this_property": ["r²SCAN single point with electric field gradients, 2 runs (18 atoms, spin-polarised): 42 s (200 k-points) and 70 s (432 k-points) on 16 vCPUs (AMD EPYC)."]}}